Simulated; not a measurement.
{"formula": "SrLaRh", "space_group": "R-3m", "property": "one free layer's structure and bands, and the energy to peel it off the crystal", "method": {"name": "r²SCAN+rVV10", "program": "dft", "known_error": "Layers with moments or a Hubbard U are all but untested against measurement, and in our tests of r²SCAN+rVV10 on others its exfoliation energies lay within the wide scatter of measurements for three crystals and 35% under the one measurement for a fourth, and of gapless layers only graphene has been compared, whose work function it put 0.3 eV too low."}, "notes": ["The layer is polar, so its work functions are for its lower face and then its upper one, by the heights in its structure.", "The layer's values leave out spin–orbit coupling.", "r²SCAN can give a metal moments that the real one lacks, so the layer's may be false, and so may the bands that it has with them.", "The layer was relaxed with about 14 Å of vacuum between its images, keeping its symmetry, and wasn't tested for distortions or unstable vibrations. Its cell is converged to about 0.3% by its stress, with any steps made between relaxations in fixed cells.", "The space group and the ground state are the bulk crystal's, as are the sizes of the errors in the later notes, though their warnings about the method hold for the layer too."], "caution": "Some of these results are doubtful; see the notes after them.", "values": {"exfoliation_energy_meV_per_Å2": 48.4, "exfoliation_energy_meV_per_atom": 244, "exfoliation_energy_from_a_better_stacking_meV_per_Å2": 52.0, "layer_band_gap_eV": 0.0, "layer_states_at_fermi_level_per_eV_per_atom": 0.96, "layer_work_function_eV": [2.43, 2.56], "layer_step_in_vacuum_level_eV": 0.12, "layer_magnetic_order": "ferromagnetic", "layer_net_moment_μB_per_formula_unit": 0.26, "layer_thickness_between_outermost_nuclei_Å": 3.11, "layer_strain_when_freed_percent": 1.0, "layer_spacing_in_the_crystal_Å": 6.87, "shortest_contact_between_layers_Å": 4.31}, "structure": {"free_layer": {"layer_group_in_its_standard_setting": "p3m1", "cell": {"a": 4.216, "b": 4.216, "gamma": 120.0}, "columns": ["element", "x", "y", "height_Å"], "atoms": [["Sr", 0.0, 0.0, -1.554], ["La", 0.3333, 0.6667, 1.554], ["Rh", 0.6667, 0.3333, 0.245]], "relaxed_in": "r²SCAN+rVV10"}, "bulk_crystal": {"cell": {"a": 4.175, "c": 41.202}, "sites": [["Sr", "6c", 0, 0, 0.2119], ["La", "6c", 0, 0, 0.3767], ["Rh", "6c", 0, 0, 0.0757]], "relaxed_in": "r²SCAN+rVV10", "starting_structure": "a calculated one from the Alexandria database"}}, "ground_state": {"method": "r²SCAN+rVV10", "program": "dft", "energy_above_hull_meV_per_atom": 127, "magnetic_order": "none"}, "notes_on_the_results": {"notes": ["Those differ slightly, which adds to the error of any difference between the runs, and can by itself fail a check.", "By an estimate from runs of rigid layers, the crystal would gain 3.6 meV/Å² by sliding its layers to another stacking.", "Unlike the crystal, the free layer has moments, from a start with parallel spins, which alone was tried.", "The shortest contact between the crystal's layers is La–La, which may be partly a chemical bond, unlike those in the van der Waals crystals of our tests."]}, "run_times": {"this_property": ["r²SCAN+rVV10 single point, 8 runs (6 atoms, 845 k-points): 8 to 29 s each on 16 vCPUs (AMD EPYC), summing to 2.4 min.", "r²SCAN+rVV10 single point, 2 runs (6 atoms, 845 k-points): 44 s each on 4 vCPUs (AMD EPYC).", "r²SCAN+rVV10 single point, 4 runs (3 atoms, 169 k-points, cell with vacuum): from 16 s to 1.7 min (spin-polarised) on 4 vCPUs (AMD EPYC), summing to 3.8 min.", "r²SCAN+rVV10 relaxation in a fixed cell, 3 runs (3 atoms, 169 k-points, spin-polarised, cell with vacuum): from 47 s (3 steps) to 66 s (5 steps) on 16 vCPUs (AMD EPYC), summing to 2.7 min.", "r²SCAN+rVV10 single point with band energies (3 atoms, 169 k-points, bands at 115 k-points, spin-polarised, cell with vacuum): 31 s on 16 vCPUs (AMD EPYC).", "Together these used 1.9 vCPU-hours."]}}